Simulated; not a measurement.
{"formula": "Tm3Ru2Ge3", "space_group": "Cmcm", "property": "orbital make-up of the electronic states", "method": {"name": "r²SCAN, with Löwdin's projections of the states", "program": "our DFT code", "known_error": "In our tests on 61 crystals, our DFT code and VASP agreed within 0.05 eV on a centre and 1 point on a share nine times in ten, but another choice of orbitals often changes a share by 10 to 60% of itself, and typically moves a centre by 0.1 eV, or by 0.3 for an early metal's d and 0.7 for a metal's p."}, "notes": ["Our DFT code projects the states on free atoms' orbitals, made orthogonal by Löwdin's method, and our own script averages over energy, so counts and shares are approximate.", "A shell's centre is the mean energy of the middle 80% of its filled states, over all its element's atoms, and its marks are the means around their 10% and 90% points. Its count includes its share of the bonds, so a formally empty shell has one too.", "Energies are from the Fermi level, and states are counted down to −12 eV, or −17 for Tm 5d, Ge 4s and Ge 4p. A shell may have gaps between its marks, so its centre is a mean and needn't be a level. Weight in a distant band can pull a mark far out, and the centre too.", "Densities of states are of both spins, and are converged to about 5%, except beside narrow peaks and in dips. Those at the Fermi level are averaged over about 0.1 eV, so beside a steep edge they take in its tail.", "The rest of the states lies in shells that aren't named, such as most elements' outer s, or in no orbital, as between the atoms. Most metals' empty p shells aren't projected on, so their neighbours' counts and shares take in part of that weight.", "The d shell of Tm is wide enough to take in part of the neighbours' states, so its weight in the filled states and at the Fermi level can be too high.", "The remaining notes are on the crystal's structure and ground state.", "Tm is calculated as trivalent, with its 4f electrons held in the core, so their moment and levels are left out. Its PAW file is pslibrary's, regenerated with an added f projector that was set by agreement with VASP."], "values": {"filled_shells": {"Tm 5d": {"electrons_per_atom": 2.0, "centre_eV": -2.42, "lower_mark_eV": -7.4, "upper_mark_eV": -0.4}, "Ru 4d": {"electrons_per_atom": 7.5, "centre_eV": -2.24, "lower_mark_eV": -4.4, "upper_mark_eV": -0.7}, "Ge 4s": {"electrons_per_atom": 1.3, "centre_eV": -9.05, "lower_mark_eV": -10.5, "upper_mark_eV": -5.6}, "Ge 4p": {"electrons_per_atom": 2.9, "centre_eV": -3.08, "lower_mark_eV": -5.1, "upper_mark_eV": -0.9}}, "states_at_the_fermi_level_per_eV_per_atom": 0.35, "mean_states_per_eV_per_atom_in_ranges_from_the_fermi_level": {"−1.5 to 0 eV": 0.8, "−0.3 to 0 eV": 0.45, "0 to 0.3 eV": 0.28, "0 to 1.5 eV": 0.53}, "shares_at_the_fermi_level_percent": {"Tm 5d": 38, "Ru 4d": 34, "Ge 4p": 18, "Ge 4s": 2, "the rest": 8}, "states_at_the_fermi_level_per_eV_per_atom_of_its_element": {"Tm 5d": 0.36, "Ru 4d": 0.47, "Ge 4s": 0.017, "Ge 4p": 0.17}}, "structure": {"cell": {"a": 4.213, "b": 10.652, "c": 13.734}, "sites": [["Tm", "4c", 0, 0.148, 0.25], ["Tm", "8f", 0, 0.4214, 0.1125], ["Ru", "8f", 0, 0.2871, 0.5827], ["Ge", "4c", 0, 0.8384, 0.25], ["Ge", "8f", 0, 0.1152, 0.0407]], "relaxed_in": "r²SCAN", "starting_structure": "a calculated one from the Materials Project"}, "ground_state": {"method": "r²SCAN", "program": "our DFT code", "energy_above_hull_meV_per_atom": 0, "magnetic_order_without_4f_moments": "none"}, "notes_on_the_results": {"notes": ["Within 1.5 eV of the Fermi level the density of states, per eV and atom and averaged over about 0.1 eV, is highest (1.12) at −1.20 eV. Within 1.5 eV of the Fermi level it is lowest (0.27) at +0.20 eV."]}, "run_times": {"this_property": ["Our DFT code, r²SCAN single point with density of states (16 atoms, 243 k-points, 1,445-point k-mesh for the density of states): 72 s on 16 vCPUs (AMD EPYC)."]}}